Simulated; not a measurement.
{"formula": "LiSr2(CN2)I3", "space_group": "Fd-3m", "property": "relaxed structure and formation energy", "method": {"name": "r²SCAN", "program": "dft", "known_error": "On oxides and halides in our tests, it missed measured formation enthalpies by 0.07 eV per atom and volumes by 1% on average. Its competing phases and elements may have used any of our builds. Put on one zero, their energies agreed within 0.13 meV per atom in nine of ten, but about one magnetic run in fifty ended in another state."}, "notes": ["A learned potential took the relaxation's first steps, and DFT finished it. No distortion of lower symmetry was looked for, except any that an order of spins or orbitals brings, so the crystal may be unstable against one.", "The values with spin–orbit coupling rest on a further run, with no atom moved. All the others leave it out.", "The hull is built from a list of measured and predicted phases of these elements, in the same method. Most of those were relaxed by a learned potential and then loosely by DFT, which in a few left the potential's cell as it was.", "Our list of phases has no other structure of this formula, so none was compared.", "The gap in r²SCAN is typically 20 to 30% too narrow, by our tests.", "With spin–orbit coupling a gap in r²SCAN is usually too narrow, so it needn't be nearer the real one than the gap without."], "caution": "Some of these results are doubtful; see the notes after them.", "structure": {"origin_choice": 2, "cell": {"a": 15.328}, "sites": [["Li", "16c", 0, 0, 0], ["Sr", "32e", 0.283, 0.283, 0.283], ["C", "16d", 0.5, 0.5, 0.5], ["N", "32e", 0.4536, 0.4536, 0.4536], ["I", "48f", 0.3235, 0.125, 0.125]], "relaxed_in": "r²SCAN", "before_relaxation": {"source": "a measured one from the Crystallography Open Database", "space_group": "Fd-3m", "origin_choice": 2, "cell": {"a": 15.231}, "sites": [["Li", "16c", 0, 0, 0], ["Sr", "32e", 0.2826, 0.2826, 0.2826], ["C", "16d", 0.5, 0.5, 0.5], ["N", "32e", 0.4526, 0.4526, 0.4526], ["I", "48f", 0.3239, 0.125, 0.125]]}}, "values": {"formation_energy_eV_per_atom": -1.432, "energy_above_hull_meV_per_atom": 0, "cohesive_energy_eV_per_atom": 4.33, "band_gap_eV": 4.7, "gap_is_direct": false, "least_direct_gap_eV": 4.76, "density_g_per_cm3": 4.45, "volume_Å3_per_atom": 25.01, "magnetic_order": "none", "formation_energy_with_spin_orbit_eV_per_atom": -1.422, "band_gap_with_spin_orbit_eV": 4.48, "least_direct_gap_with_spin_orbit_eV": 4.48, "dimensions_of_bonding": 3, "is_polar": false, "nearest_neighbours_Å": {"C–N": 1.23, "Sr–N": 2.63, "Li–I": 2.93}, "neighbours": {"Li": "6 I at 2.93 Å [LiI₆ octahedron, angles 86 to 94°]", "Sr": "3 N at 2.63 Å and 6 I (3 at 3.48 and 3 at 3.78 Å)", "C": "2 N at 1.23 Å (180° apart)", "N": "1 C at 1.23 Å and 3 Sr at 2.63 Å", "I": "2 Li at 2.93 Å (135° apart) and 4 Sr (2 at 3.48 and 2 at 3.78 Å)"}, "shortest_distances_of_other_pairs_Å": {"Sr–C": 3.4, "Sr–Sr": 3.99}, "lowest_mixture_of_other_formulas": [{"formula": "Sr2(CN2)I2", "space_group": "C2/m", "share_of_atoms": 0.389, "formation_energy_eV_per_atom": -1.409, "structure_is_from": "OQMD"}, {"formula": "SrI2", "space_group": "Pnma", "share_of_atoms": 0.333, "formation_energy_eV_per_atom": -1.956, "structure_is_from": "the Materials Project"}, {"formula": "Li2CN2", "space_group": "I4/mmm", "share_of_atoms": 0.278, "formation_energy_eV_per_atom": -0.765, "structure_is_from": "the Materials Project"}], "energy_above_that_mixture_meV_per_atom": -19}, "measured": ["Measured at an unlisted temperature: a = 15.231 Å (Liao et al., Chemical Communications, 2004; COD 7111402). The relaxed volume is 1.9% larger. In the measured cell, the relaxed fractional coordinates put every atom within 0.03 Å of its measured place.", "Measured: volume 24.54 Å³/atom (293 K, diffraction)."], "notes_on_the_results": {"notes": ["Through its 6 I, Li shares faces with 6 Sr, and corners with 6 Li (Li–I–Li 135°) and 6 Sr. Through its 3 N and 6 I, Sr shares faces with 3 Li and 3 Sr, edges with 6 Sr, and corners with 3 Li and 3 Sr. That count leaves out C.", "The formation energy is relative to bcc Li, fcc Sr (ferromagnetic in r²SCAN, unlike the real metal; the moments lower that metal by about 8 meV per Sr atom), graphite, N₂ molecules and solid I₂.", "The relaxed crystal is itself among the listed phases, and the Materials Project or the COD lists a sample in its space group.", "No moments survive from a start with parallel spins.", "The band gap is indirect, from X to Γ. The least direct gap lies at Γ.", "Its band edges weren't searched for again with spin–orbit coupling, so its gap with that may be too wide."]}, "run_times": {"relaxation_and_ground_state": ["The learned potential PET-MAD, first guess at the structure, which DFT may not use (36 atoms): 24 s on 4 vCPUs (AMD EPYC).", "r²SCAN single point, 2 runs (36 atoms): 19 s (2×2×2 k-mesh) and 22 s (16 k-points, spin-polarised) on 4 vCPUs (AMD EPYC).", "r²SCAN single point (36 atoms, 4×4×4 k-mesh): 12 s on 16 vCPUs (AMD EPYC).", "r²SCAN relaxation (36 atoms, 16 k-points, 6 steps): 18 s on 16 vCPUs (AMD EPYC).", "r²SCAN single point with band energies, 2 runs (36 atoms, 16 k-points): 9 s (bands at 5 k-points) and 14 s (bands at 8 k-points) on 16 vCPUs (AMD EPYC).", "r²SCAN+SOC single point with band energies (36 atoms, 2×2×2 k-mesh, bands at 6 k-points): 30 s on 16 vCPUs (AMD EPYC).", "Together these used 26 vCPU-minutes."]}}